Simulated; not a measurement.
{"formula": "RaCoP2O7", "space_group": "P-1", "property": "band gap", "method": {"name": "HSE06, without phonons or spin–orbit coupling, but for the values that name the coupling", "program": "dft", "known_error": "In our tests on 44 magnetic insulators of 3d metals, HSE06 missed the measured gap, mostly an edge of absorption, by 0.7 eV on average, and was usually too wide."}, "notes": ["Whether the gap is direct is judged in the zone of the magnetic cell, which is twice as large as the crystal's primitive cell and folds its bands.", "Excitations within a partly filled d shell can absorb light far below this gap.", "That is with the moments along c, and is only an estimate, since a magnet's band edges may be other states in the two methods.", "The remaining notes are on the crystal's structure and ground state.", "Nearly all the compounds of Ra from which the hull is built are copies of like elements' compounds, so a missing competing phase is likelier than usual.", "r²SCAN+U can choose the wrong magnetic order, or give one to a crystal that really has none."], "structure": {"cell": {"a": 5.353, "b": 7.479, "c": 7.751, "alpha": 102.71, "beta": 91.71, "gamma": 93.67}, "sites": [["Ra", "2i", 0.2067, 0.275, 0.4305], ["Co", "2i", 0.2017, 0.1119, 0.8964], ["P", "2i", 0.293, 0.7671, 0.2791], ["P", "2i", 0.292, 0.6945, 0.9024], ["O", "2i", 0.0629, 0.8811, 0.2934], ["O", "2i", 0.1073, 0.8487, 0.9148], ["O", "2i", 0.217, 0.5343, 0.7545], ["O", "2i", 0.2691, 0.6288, 0.0867], ["O", "2i", 0.2923, 0.6516, 0.416], ["O", "2i", 0.4387, 0.2247, 0.1006], ["O", "2i", 0.4641, 0.1117, 0.7108]], "relaxed_in": "r²SCAN+U (U = 2.3 eV on Co)", "starting_structure": "a guess, made by putting other elements into another crystal's structure, with its cell estimated from like compounds, by learned potentials and a fit to DFT's volumes"}, "values": {"band_gap_eV": 4.95, "gap_type": "indirect, but nearly direct", "least_direct_gap_eV": 4.97, "band_gap_with_spin_orbit_eV": 4.94, "sizes_of_the_largest_moments_within_atomic_spheres_μB": {"Co": 2.6}}, "ground_state": {"method": "r²SCAN+U", "program": "dft", "energy_above_hull_meV_per_atom": 0, "band_gap_eV": 3.84, "band_gap_with_spin_orbit_eV": 3.83, "magnetic_order": "antiferromagnetic"}, "notes_on_the_results": {"notes": ["The gap with spin–orbit coupling is HSE06's, less the 0.01 eV that the coupling takes from the gap in r²SCAN+U on this structure."]}, "run_times": {"this_property": ["HSE06 single point with band energies (44 atoms, 8 k-points, bands at 1 k-point, spin-polarised): 70 s on 32 vCPUs (Intel Xeon)."]}}